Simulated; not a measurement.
{"material": "amorphous Sn₃₈Ga₂₆In₂₀Zn₁₆ oxide", "nominal_atomic_percent": {"Ga": 9.96, "In": 7.66, "O": 61.69, "Sn": 14.56, "Zn": 6.13}, "how_its_cells_were_made": "The learned potential PET-MAD-S 1.6 cooled 6 melts of about 102 atoms (starting temperature 3400 to 3800 K) at 74 to 83 K/ps, with its pressure corrected to DFT's, to 45% of their starting temperature, and then to 300 K in a few ps. VASP, in r²SCAN+rVV10 without spin, then relaxed each glass's atoms and volume at 0 K. Springs kept the hot anions from pairing. So fast a quench leaves more disorder than a real glass has, and the composition may really crystallise or unmix.", "cell": "Number 3 of 6. One cell's values scatter about the glass's.", "atoms_in_the_cell": {"Ga": 10, "In": 8, "O": 63, "Sn": 15, "Zn": 6}, "structure": {"method": "A learned potential's quench, last relaxed in r²SCAN+rVV10 by our DFT code.", "cubic_cell_side_angstrom": 10.822, "positions_angstrom": {"Ga": [[6.56, 8.97, 10.57], [8.29, 7.02, 1.51], [9.57, 5.46, 7.36], [8.89, 2.29, 2.91], [6.73, 3.94, 6.12], [0.78, 3.92, 9.82], [8.94, 10.44, 8.75], [10.63, 9.09, 6.63], [8.26, 2.72, 8.36], [0.46, 3.52, 4.99]], "In": [[0.99, 2.03, 2.02], [3.29, 3.41, 7.05], [3.42, 3.92, 0.6], [6.76, 0.01, 3.51], [0.71, 6.44, 1.71], [3.01, 4.97, 3.64], [1.39, 6.63, 5.65], [6.07, 1.39, 10.53]], "O": [[7.45, 4.8, 4.65], [7.98, 3.74, 2.11], [0.85, 10.53, 7.45], [9.54, 6.83, 2.85], [4.78, 5.88, 3.43], [4.84, 1.49, 8.73], [5.49, 7.47, 0.44], [8.01, 1.56, 4.32], [1.91, 2.61, 8.39], [8.09, 5.75, 0.07], [2.33, 3.63, 5.13], [10.53, 3.1, 3.36], [5.43, 4.6, 0.86], [0.05, 2.06, 5.98], [2.41, 4.93, 9.87], [5.06, 8.59, 3.42], [6.91, 6.5, 2.55], [9.34, 8.86, 7.94], [1.93, 1.16, 3.79], [4.03, 1.69, 6.04], [7.24, 0.87, 1.67], [10.27, 10.29, 10.33], [2.45, 10.24, 9.68], [4.6, 0.46, 3.03], [8.05, 8.75, 0.92], [5.73, 10.53, 5.25], [3.1, 8.83, 1.39], [9.79, 10.75, 2.65], [1.13, 7.92, 7.44], [1.8, 0.24, 1.25], [10.63, 7.89, 5.14], [2.85, 5.96, 1.58], [8.55, 6.78, 6.5], [10.71, 4.78, 0.65], [10.13, 10.31, 5.26], [10.51, 5.06, 5.75], [1.05, 7.52, 10.5], [0.07, 5.48, 8.61], [4.97, 4.57, 6.27], [5.4, 3.09, 3.85], [5.91, 7.63, 6.13], [1.65, 2.69, 0.13], [7.39, 2.95, 10.02], [3.46, 7.22, 5.49], [1.21, 5.87, 3.72], [6.93, 2.23, 6.9], [7.66, 10.7, 10.04], [7.91, 9.01, 3.97], [4.14, 1.79, 0.46], [2.45, 9.69, 5.62], [7.22, 10.23, 7.49], [5.31, 10.23, 0.15], [9.26, 1.19, 7.86], [6.85, 7.75, 9.16], [9.9, 3.2, 9.41], [4.46, 9.77, 7.29], [9.66, 1.98, 1.15], [2.53, 5.47, 7.2], [8.13, 4.33, 7.47], [0.39, 8.55, 2.03], [3.48, 7.63, 8.49], [2.9, 3.22, 2.52], [5.25, 5.34, 8.67]], "Sn": [[8.89, 10.79, 0.9], [6.19, 5.89, 10.24], [4.31, 9.09, 5.26], [8.96, 3.8, 0.32], [7.47, 8.25, 7.31], [4.28, 7.33, 2.01], [2.56, 9.46, 7.81], [6.31, 4.58, 2.9], [1.17, 9.41, 0.32], [1.77, 6.54, 8.9], [5.58, 0.67, 7.05], [3.78, 10.73, 1.33], [4.44, 6.37, 7.11], [3.72, 1.99, 4.04], [9.91, 8.98, 3.6]], "Zn": [[6.64, 7.54, 4.16], [2.88, 1.43, 9.68], [0.39, 1.6, 7.86], [1.14, 0.37, 5.3], [9.1, 1.1, 5.8], [9.1, 5.95, 4.58]]}}, "density": {"method": "The volume that VASP's r²SCAN+rVV10 gave after the learned potential's quench.", "known_error": "It was 4% from the measured density (root mean square) in 45 oxide glasses and dense films.", "g_per_cm3": 6.28}, "thermal_conductivity": {"method": "Calculated by the harmonic theory of Allen and Feldman, in r²SCAN+rVV10 without spin, by our plane-wave PAW DFT code. That relaxed the cell's atoms again at its volume, to 0.003 eV/Å, and found its force constants by perturbation theory, at 500 eV and Γ. They were interpolated to 4×4×4 wavevectors, with the long-ranged forces of the Born charges. A mode's diffusivity sums its couplings to the others by the heat flux, and we gave that sum's delta function a Gaussian's standard deviation of 1 meV, which is four spacings of the lower half of the modes. The modes have Bose–Einstein statistics, and the structure is frozen at every temperature. Anharmonicity, the long free paths of sound waves, any electrons' heat and a film's interfaces are left out.", "known_error": "It usually reads low, and it failed its check on films. For about 55 bulk oxide glasses at room temperature, it gave a median 0.8 of the measured value, and 0.65 to 1.1 for eight in ten. About a quarter of those were measured as diffusivities, which we multiplied by our own heat capacities. For 19 oxide and nitride films the median was 0.8 too, but that range was 0.5 to 1.6, and it predicted the changes between one laboratory's films no better than assuming none. In–Zn and In–Ga–Zn oxides read 0.45 to 0.75, and no oxide of Hf or Zr could be checked. Other temperatures are nearly unchecked, and the cold values can be much lower still, as Si₃N₄'s was at 100 K.", "at_300_k_w_per_m_k": 0.809, "along_x_y_and_z_at_300_k_w_per_m_k": [0.818, 0.815, 0.793], "by_temperature_w_per_m_k": {"100 K": 0.446, "150 K": 0.591, "200 K": 0.691, "250 K": 0.76, "300 K": 0.809, "400 K": 0.868, "500 K": 0.901, "600 K": 0.92}}, "dielectric_response": {"method": "Perturbation theory in r²SCAN+rVV10 by our DFT code, on a shifted 2×2×2 mesh, with the ions' part from the harmonic modes at Γ. One soft mode can dominate that part in a cell.", "known_error": "These weren't themselves checked against measurements. In 356 oxide cells both constants were a median 2% above those of a method in VASP, whose static constant erred by about 25% against measured oxides. That one was 1.6 to 1.8 times too high for five of nine films with much La or Zr, and only 0.4 to 0.6 of the four highest measured constants, those of Nb₂O₅, SrTa₂O₆, LaLuO₃ and a bismuth borate.", "electronic_dielectric_constant": 4.19, "static_dielectric_constant": 14.2, "mean_born_charges_e": {"Ga": 3.05, "In": 3.34, "O": -2.08, "Sn": 4.02, "Zn": 2.23}}, "run_times": ["r²SCAN+rVV10 relaxation, perturbation theory with a field and Allen–Feldman sums in our DFT code (102 atoms): 665 s on 16 vCPUs (AMD EPYC)."]}